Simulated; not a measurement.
{"formula": "Co2Si", "space_group": "Pnma", "property": "relaxed structure and ground state", "method": {"name": "r²SCANh", "program": "dft", "in_general": "The crystal is relaxed with density functional theory in a plane-wave PAW code, using r²SCANh, a hybrid of r²SCAN with a tenth of exact exchange, with spin. DFT starts from a learned potential's guess (PET-MAD or PET-OMat) where that lies near the starting structure, and from the starting structure too where the guess goes far. A few collinear magnetic orders are tried wherever a moment survives, and the relaxation keeps the starting symmetry unless such an order lowers it. All this is at 0 K, for perfectly ordered crystals, without zero-point energy, spin–orbit coupling, a Hubbard U or long-range dispersion forces. Here r²SCAN relaxes each crystal first and searches its magnetic orders. r²SCANh then relaxes it again on a coarser k-mesh, and its energy is corrected to the usual mesh by the change that r²SCAN shows between the two. That leaves an error of about 2 meV per atom in an insulator, and up to 20 in a metal. Where both functionals give a crystal no moments and a gap of over 0.15 eV, and r²SCAN shows that the coarser mesh displaces its structure, that is corrected in the same way.", "caveats": ["In a magnetic alloy or element, r²SCANh has several states of the d orbitals, and one of lower symmetry may lie below this one. In our tests in HSE06 one did in four of eight such metals, by 0.04 to 0.21 eV per atom.", "The hcp Co that was compared keeps the crystal's symmetry. In our tests in HSE06, a state of its d orbitals with lower symmetry lay up to 0.11 eV per atom below that, though still above fcc Co."]}, "notes": ["r²SCANh began from r²SCAN's result, and ran on a coarser k-mesh. Its energy is corrected to the usual mesh by the change that r²SCAN shows between the two, which in a metal leaves it uncertain by 5 to 20 meV per atom.", "The hcp Co that was compared keeps the crystal's symmetry. In our tests in HSE06, a state of its d orbitals with lower symmetry lay up to 0.11 eV per atom below that, though still above fcc Co."], "values": {"volume_Å3_per_atom": 10.61, "density_g_per_cm3": 7.61, "formation_energy_eV_per_atom": -0.223, "band_gap_eV": 0.0, "magnetic_order": "antiferromagnetic", "net_spin_moment_μB_per_formula_unit": 0.0, "largest_atomic_spin_moment_μB": 1.47}, "structure": {"cell": {"a": 4.828, "b": 3.761, "c": 7.012}, "sites": [["Co", "4c", 0.0383, 0.25, 0.2263], ["Co", "4c", 0.1708, 0.25, 0.5687], ["Si", "4c", 0.1949, 0.25, 0.9033]], "relaxed_in": "r²SCANh", "starting_structure": "a measured one from the Crystallography Open Database", "before_relaxation": {"space_group": "Pnma", "cell": {"a": 4.918, "b": 3.738, "c": 7.109}, "sites": [["Co", "4c", 0.038, 0.25, 0.218], ["Co", "4c", 0.174, 0.25, 0.562], ["Si", "4c", 0.202, 0.25, 0.889]]}}, "measured": ["Measured at an unlisted temperature: a = 4.918 Å, b = 3.738 Å and c = 7.109 Å (Wyckoff, Crystal Structures, volume 1, 1963; COD 9009209). The relaxed volume is 2.6% smaller. In the measured cell, the relaxed fractional coordinates put every atom within 0.11 Å of its measured place."], "notes_on_the_results": {"notes": ["Relaxed Co₂Si: space group Pnma, 12 atoms in the primitive cell, 10.61 Å³ per atom, 7.61 g/cm³", "Neighbours: Co1 has 5 Si (2 at 2.37, 1 at 2.39 and 2 at 2.60 Å) and 8 Co at 2.44 to 2.73 Å. Co2 has 5 Si at 2.30 to 2.54 Å and 8 Co at 2.48 to 2.73 Å. Si has 10 Co at 2.30 to 2.60 Å. The shortest Si–Si distance is 2.99 Å.", "Formation energy: −0.223 eV per atom, from ferromagnetic fcc Co (space group Fm-3m; r²SCANh puts this form 136 meV per atom lower than hcp Co) and Si (space group Fd-3m).", "Magnetism: antiferromagnetic, with no net moment. Spins are parallel out to 2.48 Å, and opposed in half of the Co1–Co2 pairs at 2.57 Å and in half at 2.59 Å. The spins form (010) layers 1.9 Å apart, two up and two down. The moments within atomic spheres, whose radii are about 0.4 of each atom's shortest bond and so grow with it, are Co1 ±1.47, Co2 ±1.08 μB. r²SCAN puts a state with other moments lower, but this is the lowest that r²SCANh reached. In r²SCAN itself, the best order with opposed spins lies 16.0 meV per Co above parallel spins.", "A second start, with a U on the open shells, didn't converge in at least one of the states that were compared. So a lower state may have been missed, which can lie 0.2 eV per atom below this one. In a magnetic alloy or element, r²SCANh has several states of the d orbitals, and one of lower symmetry may lie below this one. In our tests in HSE06 one did in four of eight such metals, by 0.04 to 0.21 eV per atom.", "This order strains the crystal by up to 0.2% and shifts atoms by up to 0.02 Å, which is averaged out in the structure above.", "r²SCAN had relaxed the crystal to 10.44 Å³ per atom.", "Band gap (r²SCANh): none, so it is a metal."]}, "run_times": {"this_calculation": ["r²SCAN single point, 13 runs: from 7 s (12 atoms, 240 k-points, light settings) to 2.3 min (24 atoms, 360 k-points, spin-polarised) on 4 vCPUs, summing to 8.3 min.", "r²SCAN single point, 7 runs (spin-polarised): from 9 s (24 atoms, 54 k-points) to 66 s (24 atoms, 350 k-points) on 16 vCPUs, summing to 3.2 min.", "r²SCAN relaxation, 2 runs (spin-polarised): 15 s (12 atoms, 320 k-points, 7 steps) and 24 s (24 atoms, 150 k-points, 6 steps) on 16 vCPUs (AMD EPYC).", "r²SCAN relaxation (24 atoms, 160 k-points, spin-polarised, 6 steps): 5 s on one H100 GPU.", "r²SCAN relaxation (12 atoms, 320 k-points, 6 steps): 25 s on 4 vCPUs (Intel Xeon 6975P-C).", "r²SCAN single point, 3 runs (12 atoms, 240 k-points, spin-polarised, light settings): 17 to 57 s each on 16 vCPUs, summing to 2.1 min.", "r²SCAN single point, 5 runs (spin-polarised, light settings): from 48 s (12 atoms, 240 k-points) to 4.1 min (24 atoms, 120 k-points) on 4 vCPUs, summing to 9.6 min.", "r²SCAN single point (24 atoms, 144 k-points, spin-polarised, light settings): 2.1 min on one H100 GPU.", "r²SCAN relaxation (12 atoms, 320 k-points, spin-polarised, 8 steps): 34 min on 4 vCPUs (Intel Xeon 6975P-C).", "r²SCAN relaxation (12 atoms, 320 k-points, spin-polarised, 7 steps): 11 min on 16 vCPUs (AMD EPYC).", "r²SCANh single point, 3 runs (12 atoms, 108 k-points, spin-polarised): 2.5 to 7.4 min each on 16 vCPUs, summing to 14 min.", "r²SCANh single point, with its SCF unconverged, 2 runs (12 atoms, 108 k-points, spin-polarised): 84 s to 2.3 min each on 16 vCPUs (AMD EPYC).", "r²SCANh single point, with its SCF unconverged, 2 runs (24 atoms, 54 k-points, spin-polarised): 3.3 to 5.1 min each on 32 vCPUs (AMD EPYC).", "r²SCANh single point (24 atoms, 54 k-points, spin-polarised): 42 s on 32 vCPUs (AMD EPYC).", "r²SCANh relaxation (24 atoms, 54 k-points, spin-polarised, 12 steps): 70 min on 32 vCPUs (AMD EPYC).", "r²SCANh relaxation (12 atoms, 108 k-points, spin-polarised, 6 steps): 26 min on 16 vCPUs (Intel Xeon).", "Together these used 62 vCPU-hours and 2.2 min of an H100."]}}